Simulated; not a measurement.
{"formula": "TeO2", "space_group": "P4_12_12", "property": "point defect", "of": {"defect": "Nb on Te's site"}, "method": {"name": "HSE06 supercell at one k-point, with the atoms relaxed from where r²SCAN left them after a search in PBEsol, and corrected for its size, with r²SCAN's changes of energy in a larger supercell of 96 atoms", "program": "VASP 6.6.1, with our DFT code for the band gap and the permittivities, and pydefect 0.10.1 for the correction", "known_error": "Twenty donors' levels were 0.13 eV from measured ones on average, but the eight deeper than 0.1 eV were 0.3 off and the worst 1.2; those tests had no larger supercell and no relaxation in the hybrid."}, "notes": ["Charges from +1 to −1 were calculated, in a supercell of 48 atoms whose images lie 9.7 Å apart. There, at one mean-value k-point, away from Γ, VASP relaxed ten defect structures with PBEsol, and then, with r²SCAN, the best at each charge that the defect held. A relaxation stops, often at its first step in the second functional, once it is predicted to gain under 4 meV more in the first or 8 meV in the second, and that gain is counted. One that runs out of steps may have up to 50 meV left. The size correction (after Kumagai and Oba) uses a static permittivity of 20 to 24 by axis.", "Where Nb has a partly filled d or f shell, its levels are less sure, since its starting structures and spins are r²SCAN's, and a hybrid too can misplace such a shell.", "Only the nearest neighbours are listed, so longer bonds may be left out.", "The remaining notes are on the crystal's structure and ground state.", "The gap in r²SCAN is typically 20 to 30% too narrow, by our tests."], "caution": "Some of these results are doubtful; see the notes after them.", "values": {"host_band_gap_eV": 4.16, "stable_charges": [1, -1], "further_charges_may_be_stable": true, "transition_levels": [{"charges": "+1/-1", "above_valence_band_eV": 2.95, "below_conduction_band_eV": 1.21}]}, "structure": {"cell": {"a": 4.845, "c": 7.704}, "sites": [["Te", "4a", 0.0299, 0.0299, 0], ["O", "8b", 0.1388, 0.262, 0.184]], "relaxed_in": "r²SCAN", "starting_structure": "a measured one from the Crystallography Open Database"}, "ground_state": {"method": "r²SCAN", "program": "our DFT code", "energy_above_hull_meV_per_atom": 0, "magnetic_order": "none"}, "notes_on_the_results": {"notes": ["VASP then relaxed the perfect cell and three of the defect's structures in HSE06, on the same lattice. The perfect cell's atoms moved by up to 0.02 Å, which gained 0.11 eV, and the defect's structures were given the same moves beforehand. The valence-band top is the perfect cell's highest level, moved by r²SCAN's step from its k-point to the true top, and the gap of 4.2 eV is HSE06's by our DFT code. These values leave out spin–orbit coupling, which narrows the ground state's gap by 0.09 eV.", "With r²SCAN, VASP also relaxed the states that are stable or nearly so in a larger supercell, of 96 atoms whose images lie 12.4 Å apart, and corrected them likewise. That changed their energies by −0.05 eV at +1, −0.11 eV at 0 and +0.07 eV at −1. HSE06 wasn't run in that cell, and its energies at those charges are given the same changes.", "As the Fermi level rises through the gap, the defect's charge goes from +1 to −1. (+1/−1) lies 2.95 eV above the valence-band top and 1.21 eV below the conduction-band bottom. It takes more than one electron at once, but there the charge 0 lies 0.00 eV higher, so near that a negative U isn't shown.", "Counting from the valence-band top, the study from r²SCAN's energies, in the same gap, has (+1/−1) at 2.98 eV.", "At a charge of +1, it has 4 O at 1.79 to 1.99 Å, where Te had 4 O at 1.88 to 2.11 Å. At a charge of −1, it has 4 O at 1.73 to 1.95 Å, where Te had 4 O at 1.88 to 2.11 Å, and lies 0.4 Å off the site, and one O atom has moved 2.2 Å off its site.", "The defect's own relaxation in HSE06 gained 0.02 eV at +1, 0.02 eV at 0 and 0.10 eV at −1.", "The following capture's numbers are only for information, and aren't settled, since one of its two states isn't counted as stable. At a charge of −1 the defect can capture a hole from the valence-band top, which frees 2.95 eV. The atoms then rearrange, by 10.4 amu^½ Å in mass-weighted distance, and give 1.36 eV to phonons, so the emission peaks at 1.59 eV. Of that relaxation, 0.30 eV is the correction for the cell's size, mostly for the ions' polarisation beyond it. The motion and its forces are only those within the cell. An atom moves by 1.5 Å or more, so that distance is too long if a like site lies nearer. By the forces that set off that motion, the phonons' mean energy is 40 meV, and so the Huang–Rhys factor is 34. That makes the band 0.55 eV wide at half its height in the cold, and 0.68 eV at 300 K. The two states' parabolas cross 0.47 eV up, which is the classical barrier to capture without light. Any error in HSE06's gap passes into these energies. This capture is at the level (0/−1), 2.95 eV above the valence-band top and 1.21 eV below the conduction-band bottom. That isn't among the levels above, since the state at a charge of 0 misses being stable by 0.00 eV where it comes nearest. In that state, with one unpaired electron and 87% of the atoms' spin on one Nb, it has 4 O at 1.90 to 2.01 Å, where Te had 4 O at 1.88 to 2.11 Å.", "HSE06 often makes so wide a gap too narrow, by a few tenths of an eV or, in the widest, by over 2 eV, so levels may lie further from one edge or both than is given, and one just inside the true gap may be missed.", "Another form of this crystal is 1 meV per atom lower, so this one may be unstable to a distortion that this supercell can't hold."]}, "run_times": {"this_property": ["Our DFT code, r²SCAN single point (12 atoms, 75 k-points): 4 s on 4 vCPUs (AMD EPYC).", "Our DFT code, HSE06 single point with band energies (12 atoms, 32 k-points, bands at 2 k-points): 31 s on 16 vCPUs (Intel Xeon).", "Our DFT code, r²SCAN single point with band energies (12 atoms, 108 k-points, bands at 4 k-points): 9 s on 4 vCPUs (Intel Xeon).", "Our DFT code, r²SCAN DFPT Γ-point phonons, permittivity and Born charges with their ground state (12 atoms, 75 k-points, 75-point k-mesh for the density and further k-points of its own for the field's response): 18 s on 16 vCPUs (AMD EPYC).", "pydefect, finite-size charge corrections, 14 runs: 2 to 3 s each on 4 vCPUs (AMD EPYC), summing to 35 s.", "Its runs, timed or not, include those on the perfect crystal, and the semilocal search for the defect's structures."]}}